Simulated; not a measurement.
{"formula": "Mg3Ag4Zn4", "space_group": "I4/mmm", "property": "plasma frequency and Fermi velocity", "method": {"name": "r²SCAN", "program": "The DFT code and BoltzTraP2 26.3.1", "known_error": "In our tests on 28 metals, its plasma frequencies missed the measured ones by 13% in the median and were mostly too high, most of all in the magnets Fe and FeSn, at 1.7 and 2.6 times the measured."}, "notes": ["BoltzTraP2 interpolated the bands from 4096 irreducible k-points. The sums over the Fermi surface are at 300 K, without spin–orbit coupling. The plasma frequency is Drude's, unscreened. All electrons are taken to have one mean free path λ, which isn't calculated. Correlations that make electrons heavier are left out."], "structure": {"cell": {"a": 3.263, "c": 34.157}, "sites": [["Mg", "2a", 0, 0, 0], ["Mg", "4e", 0, 0, 0.3618], ["Ag", "4e", 0, 0, 0.1868], ["Ag", "4e", 0, 0, 0.4505], ["Zn", "4e", 0, 0, 0.0904], ["Zn", "4e", 0, 0, 0.2705]], "relaxed_in": "r²SCAN", "starting_structure": "a calculated one from the Alexandria database"}, "values": {"plasma_frequency_eV": 7.53, "rms_fermi_velocity_1e5_m_per_s": 12.2, "resistivity_times_mean_free_path_1e-16_ohm_m2": 11.0, "lowest_plasma_frequency_eV": 6.99, "highest_plasma_frequency_eV": 7.79, "resistivity_times_mean_free_path_along_best_axis_1e-16_ohm_m2": 10.2, "resistivity_times_mean_free_path_along_worst_axis_1e-16_ohm_m2": 13.1}, "ground_state": {"method": "r²SCAN", "program": "dft", "energy_above_hull_meV_per_atom": 42, "magnetic_order": "none"}, "notes_on_the_results": {"notes": ["The plasma frequency is 7.79 eV in the ab plane and 6.99 along c, with a root mean square of 7.53. On their own k-mesh, these sums have 0.24 states per eV and atom at the Fermi level.", "The resistivity times λ is 10.2 × 10⁻¹⁶ Ω m² in the ab plane and 13.1 along c, with a harmonic mean of 11.0.", "The remaining notes are on the crystal's structure and ground state.", "The crystal's relaxation began in space group Immm with 11 atoms in the primitive cell, and ended within 0.03 Å of the higher symmetry of space group I4/mmm."]}, "run_times": {"this_property": ["r²SCAN single point with band energies, 13 runs (11 atoms, 240 k-points): from 8 s (bands at 86 k-points) to 52 s (bands at 1,024 k-points) on 16 vCPUs (AMD EPYC), summing to 6.2 min.", "BoltzTraP2, band interpolation and Boltzmann transport, 4 runs (11 atoms): from 10 s (5 bands, 86 irreducible k-points) to 32 s (6 bands, 1,474 irreducible k-points) on 4 vCPUs (AMD EPYC), summing to 72 s.", "BoltzTraP2, band interpolation and Boltzmann transport (11 atoms, 6 bands, 4,096 irreducible k-points): 63 s on 32 vCPUs (AMD EPYC).", "Together these used 2.3 vCPU-hours."]}}